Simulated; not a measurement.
{"material": "amorphous SiO₂/largely crystalline HfO₂ with an oxide layer of 50% Lu and 50% Ti", "family": "dipole layers between amorphous silica and largely crystalline hafnia", "design": {"dopant": "Lu", "codopant": "Ti", "share": 50}, "added_cations_1e14_per_cm2": {"Lu": 3.63, "Ti": 3.63}, "method": "Learned potentials made this structure. NEP89 quenched the two films, and PET-MAD relaxed them, and then, with every mass set to 25 u, melted the middle of the stack at 5000 K, held it at 3200 K for 4.5 ps, cooled it to 1400 K in 9 ps and then to 100 K, and relaxed it. r²SCAN at 500 eV (PAW, Γ point, dipole correction) then relaxed it for up to 12 steps, towards 0.12 eV/Å. Atoms tagged 0 stayed where the potentials put them, and those tagged 2 moved as one body. The undoped stacks' and crystalline oxides' values were calculated beforehand in the DFT code, with the same PAW files. A threshold shift is the vacuum step of a blank, which is the same stack with a layer of HfO₂, less this stack's.", "check_against_measurements": "This method missed its check: for six elements, differences between mean shifts were 0.32 V off, where 0.25 was allowed and predicting no change gives 0.44. That supports a large change's direction, and not its size. The other quantities are unchecked. No measured shift was compared for Lu. Measured with Ti alone, in other stacks: about +0.25 V for 1 nm of its oxide (Maeng et al., Applied Physics Letters 96, 082905, 2010).", "limits": "There is no silicon channel, gate metal or fixed charge, and the layer was put at the interface by hand. The potentials have no explicit long-range electrostatics. PET-MAD's energies favour large dipoles more than r²SCAN's do, so it probably exaggerates differences between layers. The slab's free faces can set its gap. The melt's height is fixed by an assumed volume for each oxide, which the added thickness mostly repeats.", "note": "This is one small glass. Its step scatters from glass to glass by 0.6 to 1.2 V, depending on the layer, so only the mean of many is a prediction. A state's shares are as the DFT code divides it among the atoms, and another division would give other shares.", "zero_of_the_shifts": "The blank only adds HfO₂ to HfO₂, which should shift nothing, yet its vacuum step lies 0.26 ± 0.05 V from that of the stack with no layer, for an unknown cause. So the zero of these shifts is unsure by about that much, and those from the blank were mostly more negative than the measured ones. This layer's mean shift is negative from the blank and positive from the stack with no layer, so the calculation doesn't show which way it moves a threshold.", "threshold_shift_of_all_cells_V": {"mean": -0.128, "standard_error": 0.069, "cells": 127, "mean_from_the_stack_with_no_layer": 0.135}, "r2SCAN": {"vacuum_step_hafnia_less_silica_eV": -0.422, "slab_gap_eV": 2.617, "highest_filled_state_shares": {"O": 0.94, "Si": 0.0, "Hf": 0.06, "Ti": 0.0, "Lu": 0.0}, "lowest_empty_state_shares": {"O": 0.2, "Si": 0.01, "Hf": 0.01, "Ti": 0.78, "Lu": 0.01}, "threshold_shift_V": -1.196, "largest_force_left_eV_per_angstrom": 0.113, "dopants": {"Lu": {"effective_coordination_number": 5.47, "oxygen_bond_angstrom": 2.242, "share_of_its_oxygens_on_Si": 0.63, "share_of_its_oxygens_on_Hf": 0.42}, "Ti": {"effective_coordination_number": 4.41, "oxygen_bond_angstrom": 1.89, "share_of_its_oxygens_on_Si": 0.29, "share_of_its_oxygens_on_Hf": 0.71}}, "Si_O_Si_bridges": 40, "oxygens_on_one_Si": 16, "O_O_bonds": 0}, "structure_from_the_learned_potentials": {"cell_angstrom": [10.5, 10.5, 29.0], "elements": "O O O O O O Si Si O Si Si O Si Si O O O Si O O O O O Si O Si O O O O O O Si O O Si Si Si O Si O O O O Si O O O Si O O Si Si Si O Si O O O Si O Si O O O Si O O O Si O O O Hf O Hf O O Hf O O O O O Hf Hf O O O O O O Hf O Hf O O O O Hf O O O O O O Hf Hf Hf Hf O O Hf O O O Hf Hf O O O Hf O O O Hf Hf Hf O Hf O O O Hf Hf O O Hf O O O O O Hf Ti Ti O Ti Lu O O O Lu Ti O Lu O O O O Lu O O O O O", "tags": "0100101101011100000011111000011001011101100101010000111000100011111111112112211222121222121121121111222111121211222221222121222221211211121121111111111111111111111111", "positions_angstrom": [[6.141, 8.973, 7.402], [0.11, 2.063, 11.74], [9.391, 1.949, 9.162], [10.166, 5.298, 6.356], [1.006, 7.779, 9.954], [6.963, 2.756, 8.514], [8.354, 3.203, 9.292], [9.338, 1.11, 14.539], [1.742, 6.793, 5.584], [4.714, 9.06, 10.625], [8.683, 5.002, 6.962], [6.364, 3.381, 12.717], [6.623, 4.914, 12.353], [9.026, 2.029, 11.806], [5.403, 3.307, 6.557], [3.148, 7.397, 7.761], [1.824, 9.548, 8.085], [3.17, 6.574, 6.356], [3.683, 3.306, 8.534], [4.172, 9.455, 9.151], [1.411, 6.62, 12.162], [7.975, 5.437, 13.024], [9.388, 6.886, 11.358], [3.504, 3.518, 10.189], [5.985, 9.761, 11.199], [0.199, 6.823, 6.106], [8.494, 9.266, 6.678], [4.538, 7.1, 5.628], [6.724, 8.22, 5.107], [4.506, 2.693, 11.154], [1.065, 3.901, 13.252], [7.877, 6.436, 6.74], [0.592, 8.653, 8.672], [2.036, 3.337, 10.79], [10.077, 9.801, 9.155], [9.016, 0.41, 9.604], [0.336, 7.614, 11.414], [4.917, 2.587, 12.767], [7.638, 0.006, 8.916], [8.65, 6.913, 12.836], [5.146, 1.104, 13.323], [3.407, 5.007, 6.608], [8.854, 4.558, 8.535], [1.834, 8.751, 14.41], [5.357, 8.448, 6.045], [5.298, 5.742, 12.988], [4.016, 9.436, 6.387], [5.141, 7.173, 18.082], [8.147, 7.855, 5.896], [7.968, 3.675, 6.276], [6.979, 1.038, 6.569], [7.304, 10.127, 7.39], [4.468, 5.099, 14.328], [5.255, 5.841, 9.953], [6.784, 2.45, 19.879], [4.506, 4.257, 7.523], [0.11, 7.644, 7.508], [5.345, 5.358, 8.437], [4.956, 7.365, 10.413], [3.329, 9.028, 7.835], [9.567, 7.525, 5.128], [6.842, 2.643, 6.904], [8.32, 3.251, 10.941], [5.214, 5.493, 15.639], [0.176, 8.988, 12.235], [8.722, 2.939, 16.986], [3.858, 5.144, 10.517], [8.637, 0.56, 11.185], [6.53, 5.295, 10.764], [1.504, 2.692, 12.228], [8.479, 10.202, 14.703], [4.145, 3.57, 13.864], [10.348, 3.581, 23.892], [3.201, 0.649, 18.55], [4.935, 1.768, 18.24], [10.346, 10.271, 22.366], [5.096, 9.153, 22.079], [6.485, 10.195, 20.181], [5.158, 8.506, 19.853], [5.096, 6.431, 21.88], [5.097, 3.901, 22.07], [6.844, 3.582, 23.889], [1.819, 4.546, 18.153], [8.596, 9.156, 22.073], [4.933, 3.298, 19.741], [6.846, 5.02, 22.36], [10.349, 6.387, 23.831], [10.344, 1.138, 23.843], [1.494, 9.665, 18.188], [1.595, 9.151, 22.074], [0.17, 10.125, 20.299], [3.298, 4.775, 20.239], [1.595, 7.679, 23.463], [2.536, 1.638, 12.829], [3.362, 6.033, 18.515], [8.597, 3.906, 22.077], [10.308, 2.208, 20.051], [9.916, 7.006, 13.895], [9.451, 2.075, 15.821], [10.344, 0.601, 18.71], [5.104, 1.18, 21.882], [8.596, 6.434, 21.877], [3.343, 8.827, 23.893], [6.748, 10.224, 16.668], [3.213, 2.255, 19.928], [6.943, 7.727, 19.872], [6.612, 0.702, 18.536], [1.596, 2.432, 23.468], [8.579, 6.731, 19.845], [5.096, 7.68, 23.466], [0.531, 5.509, 15.93], [10.228, 4.808, 20.227], [10.348, 5.018, 22.36], [3.347, 6.385, 23.835], [1.601, 6.428, 21.877], [10.344, 8.829, 23.89], [3.346, 10.266, 22.365], [5.218, 8.642, 16.464], [6.845, 6.388, 23.834], [6.846, 8.83, 23.892], [8.597, 1.186, 21.882], [1.508, 3.343, 19.723], [1.598, 3.899, 22.073], [7.357, 4.975, 20.072], [3.347, 3.579, 23.89], [3.347, 5.017, 22.36], [8.595, 7.684, 23.462], [5.098, 2.434, 23.464], [3.349, 1.137, 23.835], [8.644, 3.335, 19.905], [1.592, 1.179, 21.885], [1.474, 1.732, 18.225], [3.025, 10.335, 16.188], [6.846, 10.272, 22.367], [1.024, 5.658, 14.046], [9.713, 3.812, 17.932], [3.269, 10.017, 20.219], [8.597, 2.433, 23.469], [8.949, 6.281, 17.9], [7.11, 7.739, 16.34], [6.851, 1.139, 23.842], [4.839, 9.717, 18.202], [10.321, 8.81, 15.991], [1.456, 8.433, 19.922], [0.22, 5.605, 17.679], [8.337, 9.136, 16.472], [5.042, 9.121, 14.48], [0.084, 9.123, 14.119], [3.312, 10.412, 13.863], [3.249, 7.7, 16.565], [0.288, 0.498, 14.183], [7.637, 8.086, 13.053], [3.486, 6.885, 12.152], [1.92, 8.876, 16.444], [10.239, 7.658, 20.225], [6.606, 5.629, 17.236], [3.574, 8.966, 11.828], [1.369, 7.0, 18.246], [8.873, 9.731, 18.064], [3.057, 5.934, 14.102], [6.625, 9.891, 13.206], [3.336, 7.482, 19.908], [8.475, 1.76, 18.176], [4.934, 4.62, 18.294], [7.42, 3.737, 16.635], [8.569, 1.934, 13.358]]}, "structure_after_r2SCAN": {"cell_angstrom": [10.5, 10.5, 29.0], "elements": "O O O O O O Si Si O Si Si O Si Si O O O Si O O O O O Si O Si O O O O O O Si O O Si Si Si O Si O O O O Si O O O Si O O Si Si Si O Si O O O Si O Si O O O Si O O O Si O O O Hf O Hf O O Hf O O O O O Hf Hf O O O O O O Hf O Hf O O O O Hf O O O O O O Hf Hf Hf Hf O O Hf O O O Hf Hf O O O Hf O O O Hf Hf Hf O Hf O O O Hf Hf O O Hf O O O O O Hf Ti Ti O Ti Lu O O O Lu Ti O Lu O O O O Lu O O O O O", "tags": "0100101101011100000011111000011001011101100101010000111000100011111111112112211222121222121121121111222111121211222221222121222221211211121121111111111111111111111111", "positions_angstrom": [[6.141, 8.973, 7.402], [0.119, 1.899, 11.616], [9.391, 1.949, 9.162], [10.166, 5.298, 6.356], [1.07, 7.719, 9.88], [6.963, 2.756, 8.514], [8.356, 3.203, 9.289], [9.495, 0.916, 14.38], [1.742, 6.793, 5.584], [4.652, 9.024, 10.624], [8.683, 5.002, 6.962], [6.369, 3.276, 12.628], [6.604, 4.834, 12.314], [9.039, 1.996, 11.768], [5.403, 3.307, 6.557], [3.148, 7.397, 7.761], [1.824, 9.548, 8.085], [3.17, 6.574, 6.356], [3.683, 3.306, 8.534], [4.172, 9.455, 9.151], [1.669, 6.649, 12.187], [7.996, 5.301, 12.958], [9.605, 6.597, 11.31], [3.518, 3.438, 10.169], [6.008, 9.602, 11.164], [0.199, 6.823, 6.106], [8.494, 9.266, 6.678], [4.538, 7.1, 5.628], [6.724, 8.22, 5.107], [4.489, 2.538, 11.118], [0.99, 3.818, 13.058], [7.877, 6.436, 6.74], [0.592, 8.653, 8.672], [2.012, 3.2, 10.64], [10.077, 9.801, 9.155], [9.015, 0.407, 9.602], [0.506, 7.442, 11.352], [4.943, 2.452, 12.709], [7.638, 0.006, 8.916], [8.733, 6.733, 12.707], [5.159, 0.954, 13.279], [3.407, 5.007, 6.608], [8.854, 4.558, 8.535], [1.956, 8.57, 14.167], [5.357, 8.448, 6.045], [5.299, 5.619, 13.03], [4.016, 9.436, 6.387], [5.132, 6.791, 17.878], [8.147, 7.855, 5.896], [7.968, 3.675, 6.276], [6.979, 1.038, 6.569], [7.304, 10.127, 7.39], [4.494, 4.898, 14.335], [5.139, 5.819, 9.998], [6.853, 2.016, 19.701], [4.506, 4.257, 7.523], [0.11, 7.644, 7.508], [5.345, 5.358, 8.437], [4.774, 7.322, 10.545], [3.329, 9.028, 7.835], [9.567, 7.525, 5.128], [6.842, 2.643, 6.904], [8.346, 3.246, 10.936], [5.275, 5.346, 15.622], [0.15, 8.838, 12.103], [8.804, 2.61, 16.832], [3.853, 4.997, 10.534], [8.578, 0.542, 11.171], [6.482, 5.315, 10.762], [1.479, 2.615, 12.068], [8.657, 9.987, 14.442], [4.209, 3.371, 13.882], [10.414, 3.165, 23.685], [3.277, 0.281, 18.325], [5.025, 1.364, 18.044], [10.412, 9.856, 22.159], [5.163, 8.737, 21.872], [6.55, 9.795, 19.96], [5.207, 8.126, 19.629], [5.162, 6.015, 21.673], [5.163, 3.486, 21.863], [6.911, 3.166, 23.682], [1.904, 4.124, 17.966], [8.662, 8.741, 21.866], [5.004, 2.842, 19.569], [6.912, 4.604, 22.153], [10.415, 5.972, 23.624], [10.41, 0.722, 23.636], [1.569, 9.282, 18.001], [1.662, 8.736, 21.868], [0.224, 9.72, 20.076], [3.353, 4.332, 20.059], [1.662, 7.263, 23.256], [2.539, 1.646, 12.748], [3.426, 5.577, 18.414], [8.663, 3.491, 21.87], [10.359, 1.79, 19.852], [9.954, 6.884, 13.819], [9.621, 1.731, 15.748], [10.402, 0.223, 18.516], [5.17, 0.765, 21.675], [8.662, 6.018, 21.67], [3.41, 8.412, 23.686], [6.773, 9.85, 16.265], [3.273, 1.83, 19.728], [6.996, 7.312, 19.573], [6.708, 0.281, 18.313], [1.662, 2.017, 23.261], [8.67, 6.381, 19.666], [5.162, 7.265, 23.259], [0.555, 5.21, 15.775], [10.333, 4.393, 20.044], [10.415, 4.602, 22.153], [3.413, 5.969, 23.628], [1.667, 6.013, 21.67], [10.411, 8.413, 23.683], [3.412, 9.85, 22.158], [5.298, 8.167, 16.253], [6.912, 5.972, 23.627], [6.913, 8.414, 23.685], [8.664, 0.77, 21.675], [1.557, 2.927, 19.537], [1.664, 3.484, 21.866], [7.469, 4.59, 19.788], [3.414, 3.163, 23.683], [3.414, 4.602, 22.153], [8.662, 7.268, 23.255], [5.164, 2.018, 23.257], [3.415, 0.721, 23.628], [8.7, 2.924, 19.728], [1.659, 0.763, 21.678], [1.528, 1.343, 18.045], [3.016, 10.229, 16.029], [6.913, 9.856, 22.16], [1.068, 5.517, 13.92], [9.794, 3.454, 17.788], [3.371, 9.597, 19.98], [8.663, 2.018, 23.262], [9.055, 5.924, 17.734], [7.228, 7.373, 16.191], [6.917, 0.723, 23.635], [4.971, 9.327, 17.936], [10.432, 8.639, 15.826], [1.552, 8.029, 19.732], [0.306, 5.228, 17.533], [8.375, 8.832, 16.242], [4.946, 8.636, 14.187], [0.147, 8.958, 13.943], [3.219, 10.46, 13.752], [3.286, 7.54, 16.316], [0.46, 0.327, 14.016], [7.709, 7.922, 12.833], [3.702, 7.308, 12.794], [1.988, 8.717, 16.219], [10.332, 7.274, 20.059], [6.731, 5.274, 17.226], [3.507, 9.192, 11.792], [1.497, 6.566, 18.124], [8.784, 9.424, 17.866], [3.064, 5.698, 14.215], [6.639, 9.69, 13.143], [3.425, 7.059, 19.774], [8.514, 1.418, 17.982], [5.037, 4.216, 18.174], [7.52, 3.422, 16.439], [8.706, 1.897, 13.349]]}, "run_times": ["melt and quench of 2 cells with the learned potential PET-MAD, 64 runs (166 atoms): 2,174 to 5,168 s each on 4 vCPUs (AMD EPYC, Intel Xeon).", "r²SCAN relaxation, 128 runs (166 atoms): 127 to 1,199 s each on 16 vCPUs (AMD EPYC, Intel Xeon).", "HSE06 single point, 3 runs (166 atoms): 508 to 997 s each on 16 vCPUs (AMD EPYC, Intel Xeon)."]}